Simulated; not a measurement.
{"formula": "Sr3CrN3", "space_group": "P6_3/m", "property": "orbital make-up of the electronic states", "method": {"name": "r²SCAN, with Löwdin's projections of the states", "program": "our DFT code", "known_error": "In our tests on 61 crystals, our DFT code and VASP agreed within 0.05 eV on a centre and 1 point on a share nine times in ten, but another choice of orbitals often changes a share by 10 to 60% of itself, and typically moves a centre by 0.1 eV, or by 0.3 for an early metal's d and 0.7 for a metal's p."}, "notes": ["Our DFT code projects the states on free atoms' orbitals, made orthogonal by Löwdin's method, and our own script averages over energy, so counts and shares are approximate.", "A shell's centre is the mean energy of the middle 80% of its filled states, over all its element's atoms, and its marks are the means around their 10% and 90% points. Its count includes its share of the bonds, so a formally empty shell has one too.", "What a shell has below the lowest energy that is counted, as in the 2s bands of N, O and F, is left out, so its count can be short.", "Energies are from the Fermi level, and states are counted down to −12 eV. A shell may have gaps between its marks, so its centre is a mean and needn't be a level. Weight in a distant band can pull a mark far out, and the centre too.", "Densities of states are of both spins, and are converged to about 5%, except beside narrow peaks and in dips. Those at the Fermi level are averaged over about 0.1 eV, so beside a steep edge they take in its tail.", "The rest of the states lies in shells that aren't named, such as most elements' outer s, or in no orbital, as between the atoms. Most metals' empty p shells aren't projected on, so their neighbours' counts and shares take in part of that weight.", "The empty d shell of Sr is projected on for the shares, and not for the counts.", "The d shell of Sr is wide enough to take in part of the neighbours' states, so its weight at the Fermi level can be too high."], "caution": "The crystal's structure or ground state is in some doubt; see the notes after the results.", "values": {"filled_shells": {"Cr 3d": {"electrons_per_atom": 4.5, "centre_eV": -3.95, "lower_mark_eV": -5.3, "upper_mark_eV": -1.8}, "N 2p": {"electrons_per_atom": 4.4, "centre_eV": -3.97, "lower_mark_eV": -5.2, "upper_mark_eV": -2.8}}, "states_at_the_fermi_level_per_eV_per_atom": 0.12, "mean_states_per_eV_per_atom_in_ranges_from_the_fermi_level": {"−1.5 to 0 eV": 0.095, "−0.3 to 0 eV": 0.12, "0 to 0.3 eV": 0.14, "0 to 1.5 eV": 0.59}, "shares_at_the_fermi_level_percent": {"Sr 4d": 56, "Cr 3d": 20, "N 2p": 7, "the rest": 17}, "states_at_the_fermi_level_per_eV_per_atom_of_its_element": {"Sr 4d": 0.16, "Cr 3d": 0.17, "N 2p": 0.021}}, "structure": {"cell": {"a": 7.787, "c": 5.211}, "sites": [["Sr", "6h", 0.357, 0.0833, 0.25], ["Cr", "2c", "1/3", "2/3", 0.25], ["N", "6h", 0.1224, 0.6839, 0.25]], "relaxed_in": "r²SCAN", "starting_structure": "a calculated one from the Materials Project"}, "ground_state": {"method": "r²SCAN", "program": "our DFT code", "energy_above_hull_meV_per_atom": 0, "magnetic_order": "none"}, "notes_on_the_results": {"notes": ["Within 1.5 eV of the Fermi level the density of states, per eV and atom and averaged over about 0.1 eV, is highest (1.29) at +0.55 eV. It stays above half of that from +0.43 to +1.03 eV. Unaveraged, it is under 0.002, as in a gap or a very light band, from about −1.65 to −0.85 eV.", "The remaining notes are on the crystal's structure and ground state.", "The ground state's bands, in r²SCAN, touch or overlap only slightly, and that functional can close a real gap."]}, "run_times": {"this_property": ["Our DFT code, r²SCAN single point with density of states, 2 runs (14 atoms, 252 k-points, 1,300-point k-mesh for the density of states): 34 to 43 s each on 16 vCPUs.", "Of these, the runs added for the analysis of the shells used 9.1 vCPU-minutes.", "Of these, the runs added for the analysis of the Fermi level used 11 vCPU-minutes."]}}